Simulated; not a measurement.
{"conductor": "ZrSi2 (C49)", "space_group": "Cmcm (63)", "shape": "a free-standing wire along [001]", "atoms_in_the_bare_cut's_repeat": "Zr5Si10", "nominal_diameter_nm_at_r²SCAN's_lattice": 0.93, "series": ["The wires of ZrSi2 (C49) along [001]"], "about": "The ballistic conductance counts the channels that are open along the current, with the atoms at rest. It's the most that this perfect periodic structure could pass, with ideal contacts, and isn't a resistivity: a real line conducts far less once it's longer than a mean free path, and roughness can scatter its surface's states most.", "method": "Plane-wave PAW DFT in VASP, in r²SCAN, PBEsol and RPBE, at 450 eV, with the datasets Si and Zr_sv, about 11 Å of vacuum and no dipole correction. The structure is r²SCAN's, and in PBEsol and RPBE it's scaled evenly to that method's own bulk volume, without being relaxed again. The self-consistent run, which gives the work function, has a Gaussian smearing of 0.06 eV, and k-points that span 60 Å or more. In its fixed potential we took the bands and their slopes at 48 k-points in r²SCAN, on a mesh that is 3 times as fine near the Fermi level. Our own script then continued each level linearly across its cell of that mesh, found the chemical potential at 300 K, and averaged the number of open channels over the electrons' energies. The bulk's values are calculated likewise, along the same direction. The nominal diameter and cross-section are those of a cylinder that holds the conductor's atoms at the bulk's mean volume for an atom. The excess energy is at 0 K, over as much of the bulk crystal as its atoms make. 1 fΩ m² is 10⁻¹⁵ Ω m², and one quantum is 77.5 µS.", "structure_found_by": "Of the round cuts of about this diameter through the crystal, we took the one that breaks the fewest bonds for its girth and keeps near the formula, by a count of bonds and not by DFT. It keeps r²SCAN's bulk lattice along its axis, in the shortest repeat. PBEsol relaxed all its atoms, both as cut and from a shaken start with no symmetry. The shaken one ended no lower, to within 6 meV, so r²SCAN then relaxed the other. Longer repeats and other packings weren't searched, so it needn't be the lowest form, and a real wire might reconstruct or break up. r²SCAN's relaxation has 0.1 eV of smearing, and k-points that span 80 Å or more. With those it also tried a start with parallel moments and one with mixed signs. The cell is 0.111 eV lower with moments, so it was relaxed again with them, and the other methods start from those. Each method's final run also started from larger moments, whose state is taken, with no further relaxation, if it's over 3 meV lower. r²SCAN was also searched again with its final run's settings, from parallel and mixed moments, and the lowest settled state is taken if it's over 3 meV lower, in that method alone and with no further relaxation. Another magnetic order may be lower still.", "tests": "Our sums gave free electrons' exact conductance within 1% in one, two and three dimensions, but they can miscount at a node or a small gap, usually upwards, unless the mesh there is very fine. Several metals' bulk conductances are within about 1% of those that a second code, our DFT code, gave by another method, and CoSi's and CuAl2's within 3%. A finer mesh moved most tested bulks' by at most about 1%. In six wires, of Cu, Ru, Mo, NiAl, CoSi and NbAs, a cutoff of 600 eV, 5 Å more vacuum or denser k-points in the self-consistent run moved r²SCAN's conductance by at most 1.3%, its excess energy by 0.2% and its work function by 0.09 eV (2%). Two other settings matter more. ", "lab_check": "The conductance hasn't been checked against measurements. The work functions missed our check, on 24 clean faces of ten elements, in films of 1.5 nm or more, against Derry, Kern and Worth's recommended values (as arXiv:1902.07811 quotes them). On average r²SCAN's were 0.28 eV (5.9%) off, PBEsol's 0.20 eV (4.2%) and RPBE's 0.41 eV (8.7%), mostly too low, where our mark was 5%. Their changes between faces were 38 to 43% off, against a mark of 35%, though about 89% had the right sign.", "doubts": ["Some of these results are doubtful; see the notes after them."], "results": {"r²SCAN": {"ballistic_conductance_along": {"[001]": {"in_quanta_of_2e2_over_h": 1.62, "per_area_of_the_cross_section_per_fOhm_m2": 0.183, "the_bulk's_per_fOhm_m2": 0.374, "over_the_bulk's": 0.49, "quanta_with_the_chemical_potential_shifted_by_eV": {"-0.2": 3.42, "-0.1": 3.19, "+0.1": 2.52, "+0.2": 4.68}, "percent_in_the_up_spin": 44, "conductivity_over_the_bulk's_if_all_states_had_one_lifetime": 0.358}}, "density_of_states_at_the_chemical_potential_per_eV_and_atom_of_the_conductor": 0.158, "the_bulk's_density_of_states": 0.206, "work_function_eV": 4.05, "excess_energy_eV_per_atom": 0.889, "excess_energy_per_nominal_surface_J_m2": 1.99, "moments_in_the_atoms'_spheres_muB": {"least": -0.02, "most": 0.38, "sum": 0.44}}, "PBEsol": {"lengths_scaled_by": 0.9918, "ballistic_conductance_along": {"[001]": {"in_quanta_of_2e2_over_h": 2.21, "per_area_of_the_cross_section_per_fOhm_m2": 0.254, "the_bulk's_per_fOhm_m2": 0.377, "over_the_bulk's": 0.674, "quanta_with_the_chemical_potential_shifted_by_eV": {"-0.2": 3.35, "-0.1": 3.48, "+0.1": 3.81, "+0.2": 5.51}, "percent_in_the_up_spin": 51, "conductivity_over_the_bulk's_if_all_states_had_one_lifetime": 0.439}}, "density_of_states_at_the_chemical_potential_per_eV_and_atom_of_the_conductor": 0.277, "the_bulk's_density_of_states": 0.217, "work_function_eV": 4.03, "excess_energy_eV_per_atom": 0.951, "excess_energy_per_nominal_surface_J_m2": 2.16, "moments_in_the_atoms'_spheres_muB": {"least": -0.01, "most": 0.32, "sum": 0.37}}, "RPBE": {"lengths_scaled_by": 1.0066, "ballistic_conductance_along": {"[001]": {"in_quanta_of_2e2_over_h": 2.26, "per_area_of_the_cross_section_per_fOhm_m2": 0.252, "the_bulk's_per_fOhm_m2": 0.381, "over_the_bulk's": 0.662, "quanta_with_the_chemical_potential_shifted_by_eV": {"-0.2": 3.33, "-0.1": 3.59, "+0.1": 3.88, "+0.2": 5.32}, "percent_in_the_up_spin": 51, "conductivity_over_the_bulk's_if_all_states_had_one_lifetime": 0.464}}, "density_of_states_at_the_chemical_potential_per_eV_and_atom_of_the_conductor": 0.233, "the_bulk's_density_of_states": 0.232, "work_function_eV": 3.89, "excess_energy_eV_per_atom": 0.781, "excess_energy_per_nominal_surface_J_m2": 1.72, "moments_in_the_atoms'_spheres_muB": {"least": -0.01, "most": 0.33, "sum": 0.37}}, "PBEsol+SOC": {"no_result": "It's magnetic in PBEsol, and we added spin–orbit coupling only where there are no moments."}}, "agreement_on_the_conductance_per_area": {"[001]": {"range_across_methods_as_percent_of_their_mean": 31, "it_is": "below the bulk's in every method"}}, "inside_the_wire": {"about": "In r²SCAN. The shares of the conductance along [001] weigh each state by its projections on the atoms' spheres, which favour d orbitals.", "a_bond_joins_atoms_of_the_ideal_cut_within_A": 3.27, "percent_of_the_bulk's_bonds_lost": 28, "mean_change_in_a_bond's_length_percent": -0.4, "widest_distance_across_between_nuclei_A": 8.6, "percent_of_atoms_that_lost_a_bond": 73, "percent_of_the_conductance_on_those": 88}, "structure_in_r²SCAN": {"repeat_A": [[3.664, 0.0, 0.0]], "currents'_directions": {"[001]": [1.0, 0.0, 0.0]}, "atoms_A": [["Si", 0.916, 5.445, 9.307], ["Zr", 2.748, 3.633, 8.604], ["Si", 2.748, 5.248, 10.963], ["Zr", 2.748, 7.215, 8.487], ["Si", 2.748, 5.308, 6.433], ["Si", 0.916, 3.27, 6.534], ["Zr", 0.916, 3.214, 11.103], ["Si", 0.916, 1.417, 8.808], ["Si", 0.916, 6.941, 6.259], ["Si", 2.748, 1.329, 10.391], ["Zr", 0.916, 7.21, 11.372], ["Si", 2.748, 1.395, 6.918], ["Si", 0.916, 9.275, 9.412], ["Zr", 0.916, 5.03, 4.499], ["Si", 2.748, 9.071, 10.814]], "their_moments_muB": [0.0, 0.0, 0.0, 0.02, 0.0, 0.0, 0.0, 0.0, -0.02, 0.0, 0.05, 0.0, 0.0, 0.37, 0.0]}, "notes_on_the_results": {"doubts": ["An atom moved by 0.6 Å from the ideal cut, so this has partly rebuilt itself, and may no longer have the named faces or the crystal's packing.", "It has moments in r²SCAN, unlike the bulk in these runs. r²SCAN tends to overestimate a metal's moments, so they may be too large or spurious.", "In r²SCAN, PBEsol and RPBE the conductance changes by over half within 0.1 eV of the chemical potential, so a small error in the levels would move it much."]}, "run_times": ["r²SCAN relaxation of a bulk crystal, in VASP, 2 runs (6 atoms): 143 to 250 s each on 16 vCPUs (AMD EPYC, Intel Xeon).", "r²SCAN bands of a bulk crystal, in VASP (6 atoms): 4,991 s on 32 vCPUs (AMD EPYC).", "PBEsol relaxation of a bulk crystal, in VASP, 2 runs (6 atoms): 55 to 274 s each on 16 vCPUs (AMD EPYC, Intel Xeon).", "PBEsol bands of a bulk crystal, in VASP (6 atoms): 1,603 s on 32 vCPUs (Intel Xeon).", "RPBE relaxation of a bulk crystal, in VASP, 2 runs (6 atoms): 57 to 218 s each on 16 vCPUs (AMD EPYC, Intel Xeon).", "RPBE bands of a bulk crystal, in VASP (6 atoms): 1,637 s on 32 vCPUs (AMD EPYC).", "PBEsol bands with spin–orbit coupling of a bulk crystal, in VASP (6 atoms): 8,973 s on 32 vCPUs (Intel Xeon).", "PBEsol relaxation of a wire, in VASP, 2 runs (15 atoms): 376 to 379 s each on 32 vCPUs (AMD EPYC, Intel Xeon).", "r²SCAN relaxation of a wire, in VASP, 2 runs (15 atoms): 479 to 728 s each on 32 vCPUs (AMD EPYC, Intel Xeon).", "r²SCAN single point of a wire, in VASP, 5 runs (15 atoms): 280 to 542 s each on 32 vCPUs (AMD EPYC, Intel Xeon).", "r²SCAN bands of a wire, in VASP (15 atoms): 816 s on 32 vCPUs (AMD EPYC).", "r²SCAN single point of a bulk crystal, in VASP (6 atoms): 411 s on 16 vCPUs (AMD EPYC).", "PBEsol bands of a wire, in VASP (15 atoms): 858 s on 32 vCPUs (AMD EPYC).", "PBEsol single point of a wire, in VASP (15 atoms): 124 s on 32 vCPUs (AMD EPYC).", "PBEsol single point of a bulk crystal, in VASP (6 atoms): 112 s on 16 vCPUs (AMD EPYC).", "RPBE bands of a wire, in VASP (15 atoms): 697 s on 32 vCPUs (AMD EPYC).", "RPBE single point of a wire, in VASP (15 atoms): 175 s on 32 vCPUs (AMD EPYC).", "RPBE single point of a bulk crystal, in VASP (6 atoms): 232 s on 16 vCPUs (AMD EPYC)."]}